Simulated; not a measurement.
{"material": "amorphous SiO₂/largely crystalline HfO₂ with an oxide layer of 75% Li and 25% Th", "family": "dipole layers between amorphous silica and largely crystalline hafnia", "design": {"dopant": "Th", "codopant": "Li", "share": 75}, "added_cations_1e14_per_cm2": {"Li": 5.44, "Th": 1.81}, "method": "Learned potentials made this structure. NEP89 quenched the two films, and PET-MAD relaxed them, and then, with every mass set to 25 u, melted the middle of the stack at 5000 K, held it at 3200 K for 4.5 ps, cooled it to 1400 K in 9 ps and then to 100 K, and relaxed it. r²SCAN at 500 eV (PAW, Γ point, dipole correction) then relaxed it for up to 12 steps, towards 0.12 eV/Å. Atoms tagged 0 stayed where the potentials put them, and those tagged 2 moved as one body. The undoped stacks' and crystalline oxides' values were calculated beforehand in the DFT code, with the same PAW files. A threshold shift is the vacuum step of a blank, which is the same stack with a layer of HfO₂, less this stack's.", "check_against_measurements": "This method missed its check: for six elements, differences between mean shifts were 0.32 V off, where 0.25 was allowed and predicting no change gives 0.44. That supports a large change's direction, and not its size. The other quantities are unchecked. No measured shift was compared for Li. No measured shift was compared for Th.", "limits": "There is no silicon channel, gate metal or fixed charge, and the layer was put at the interface by hand. The potentials have no explicit long-range electrostatics. PET-MAD's energies favour large dipoles more than r²SCAN's do, so it probably exaggerates differences between layers. The slab's free faces can set its gap. The melt's height is fixed by an assumed volume for each oxide, which the added thickness mostly repeats.", "note": "This is one small glass. Its step scatters from glass to glass by 0.6 to 1.2 V, depending on the layer, so only the mean of many is a prediction. A state's shares are as the DFT code divides it among the atoms, and another division would give other shares.", "zero_of_the_shifts": "The blank only adds HfO₂ to HfO₂, which should shift nothing, yet its vacuum step lies 0.26 ± 0.05 V from that of the stack with no layer, for an unknown cause. So the zero of these shifts is unsure by about that much, and those from the blank were mostly more negative than the measured ones.", "threshold_shift_of_all_cells_V": {"mean": -0.895, "standard_error": 0.072, "cells": 128, "mean_from_the_stack_with_no_layer": -0.631}, "r2SCAN": {"vacuum_step_hafnia_less_silica_eV": -0.791, "slab_gap_eV": 4.312, "highest_filled_state_shares": {"O": 0.95, "Si": 0.0, "Hf": 0.05, "Li": 0.0, "Th": 0.0}, "lowest_empty_state_shares": {"O": 0.42, "Si": 0.0, "Hf": 0.57, "Li": 0.01, "Th": 0.0}, "threshold_shift_V": -0.125, "largest_force_left_eV_per_angstrom": 0.115, "dopants": {"Li": {"effective_coordination_number": 3.04, "oxygen_bond_angstrom": 1.957, "share_of_its_oxygens_on_Si": 0.4, "share_of_its_oxygens_on_Hf": 0.55}, "Th": {"effective_coordination_number": 6.22, "oxygen_bond_angstrom": 2.383, "share_of_its_oxygens_on_Si": 0.67, "share_of_its_oxygens_on_Hf": 0.42}}, "Si_O_Si_bridges": 39, "oxygens_on_one_Si": 18, "O_O_bonds": 0}, "structure_from_the_learned_potentials": {"cell_angstrom": [10.5, 10.5, 29.0], "elements": "O O O O O O O O O O Si O O Si O Si O Si Si Si O O Si O Si Si O O O O O O O O O Si Si Si Si O O O O Si Si Si Si O O O O O O Si O Si Si Si O Si Si O O O Si O O O O O O O O O Hf O O Hf O O O O Hf Hf O Hf Hf O O O O O O O Hf Hf Hf O O O Hf O O O O Hf O O O O O Hf Hf O O O O Hf O O O Hf Hf O O Hf Hf O O O Hf O Hf O O Hf Hf O Hf O Hf O O O O O O O Li O Li Li O Li Th O Li Li Th", "tags": "111111010110011001101100110001111110100000001100101011010100010101000000212212122222111121121111122112211112221212222211212122112222211111212211111111111111111", "positions_angstrom": [[7.939, 6.719, 13.71], [3.851, 5.741, 12.835], [9.991, 8.016, 12.969], [1.503, 0.053, 10.537], [9.931, 4.842, 11.327], [0.357, 4.764, 13.939], [4.453, 9.65, 7.168], [0.209, 0.535, 16.189], [8.537, 1.467, 6.719], [8.448, 7.012, 11.078], [2.816, 5.416, 11.649], [7.376, 3.233, 5.406], [0.946, 4.693, 7.408], [2.872, 6.28, 18.711], [5.762, 0.064, 10.98], [6.876, 3.673, 9.33], [5.668, 2.308, 6.931], [6.605, 10.369, 12.344], [0.624, 5.006, 12.403], [7.638, 4.477, 6.447], [7.527, 4.673, 10.39], [6.956, 2.116, 9.823], [7.037, 1.801, 6.192], [3.736, 7.984, 9.227], [1.024, 9.589, 16.372], [0.051, 10.319, 9.891], [4.227, 7.091, 6.82], [0.634, 2.072, 7.0], [2.06, 8.692, 7.301], [5.813, 3.463, 17.644], [1.712, 5.664, 17.782], [3.569, 5.631, 10.243], [9.597, 10.302, 11.219], [10.224, 2.336, 12.165], [7.436, 8.988, 12.392], [10.15, 5.696, 7.432], [4.481, 7.261, 12.812], [1.544, 3.213, 7.737], [5.978, 0.838, 9.578], [6.539, 0.26, 5.814], [0.088, 8.867, 9.134], [5.784, 6.479, 8.797], [7.687, 3.846, 7.945], [4.573, 2.698, 8.057], [6.7, 6.443, 14.714], [4.642, 6.833, 9.914], [0.469, 8.68, 7.552], [9.09, 5.178, 6.307], [5.251, 7.314, 11.339], [5.279, 3.87, 8.972], [5.921, 0.178, 13.767], [10.352, 9.984, 6.776], [1.934, 4.05, 11.891], [9.381, 1.015, 12.298], [9.738, 0.863, 8.906], [8.478, 7.741, 12.545], [5.798, 6.813, 7.19], [8.856, 5.626, 10.394], [4.536, 1.378, 9.013], [9.944, 0.983, 7.306], [3.575, 8.362, 7.638], [5.457, 7.251, 14.087], [6.461, 5.6, 6.36], [0.021, 8.977, 17.55], [6.073, 9.755, 7.031], [4.408, 5.992, 18.077], [9.519, 5.755, 8.925], [6.605, 8.215, 6.879], [3.15, 3.108, 7.397], [6.627, 10.364, 8.447], [1.504, 2.949, 9.325], [10.481, 7.232, 7.035], [4.692, 1.296, 21.776], [6.058, 8.203, 19.099], [1.19, 8.017, 23.166], [1.188, 9.27, 21.583], [8.05, 10.315, 17.879], [6.439, 5.432, 22.065], [2.317, 9.85, 17.297], [1.192, 6.545, 21.778], [6.438, 4.057, 23.536], [8.186, 9.272, 21.583], [9.94, 5.434, 22.066], [4.692, 2.765, 23.167], [4.712, 0.55, 17.845], [2.922, 1.335, 17.723], [8.88, 8.034, 16.61], [1.076, 1.194, 18.776], [8.189, 6.548, 21.776], [6.548, 4.857, 14.977], [6.289, 2.702, 19.914], [1.193, 4.019, 21.586], [6.951, 7.102, 16.215], [8.388, 2.356, 18.332], [10.347, 5.032, 17.636], [1.425, 9.47, 19.4], [4.715, 3.984, 19.398], [2.942, 1.617, 23.593], [2.939, 4.058, 23.544], [3.235, 2.803, 19.047], [9.812, 1.008, 17.971], [9.935, 1.619, 23.593], [2.942, 6.869, 23.594], [6.488, 5.359, 19.836], [6.701, 1.548, 16.206], [7.747, 0.655, 14.748], [3.097, 5.301, 19.995], [6.439, 9.309, 23.541], [8.19, 1.3, 21.767], [4.69, 6.547, 21.774], [2.956, 10.476, 19.963], [9.937, 0.183, 22.067], [6.386, 6.584, 18.165], [6.438, 6.866, 23.593], [9.94, 6.868, 23.592], [4.696, 9.272, 21.581], [4.687, 4.02, 21.585], [2.939, 0.183, 22.066], [8.373, 7.471, 18.475], [2.646, 2.065, 15.925], [1.189, 1.295, 21.783], [6.407, 1.33, 18.321], [4.691, 8.017, 23.165], [9.842, 10.211, 19.827], [2.94, 9.31, 23.535], [8.19, 2.767, 23.162], [7.326, 3.536, 16.216], [0.041, 3.214, 16.942], [8.19, 4.024, 21.58], [6.444, 1.616, 23.59], [8.189, 8.017, 23.167], [9.938, 4.06, 23.537], [6.442, 0.18, 22.065], [6.521, 0.081, 19.964], [9.783, 0.409, 13.754], [7.961, 3.937, 19.508], [7.881, 9.168, 19.53], [1.121, 8.688, 15.077], [1.19, 2.768, 23.17], [2.035, 0.772, 13.648], [2.941, 5.43, 22.07], [9.935, 9.31, 23.538], [9.809, 4.83, 19.624], [8.065, 4.887, 17.607], [8.684, 2.514, 15.031], [9.892, 6.418, 16.201], [7.74, 1.107, 12.469], [2.464, 7.77, 19.169], [3.692, 1.029, 14.58], [1.482, 6.38, 11.961], [0.266, 6.699, 14.569], [4.67, 9.481, 19.651], [3.394, 8.427, 12.869], [1.6, 2.726, 20.104], [0.648, 2.362, 14.679], [8.268, 9.39, 15.341], [0.38, 3.136, 10.652], [2.494, 1.526, 10.004], [1.363, 9.399, 12.823]]}, "structure_after_r2SCAN": {"cell_angstrom": [10.5, 10.5, 29.0], "elements": "O O O O O O O O O O Si O O Si O Si O Si Si Si O O Si O Si Si O O O O O O O O O Si Si Si Si O O O O Si Si Si Si O O O O O O Si O Si Si Si O Si Si O O O Si O O O O O O O O O Hf O O Hf O O O O Hf Hf O Hf Hf O O O O O O O Hf Hf Hf O O O Hf O O O O Hf O O O O O Hf Hf O O O O Hf O O O Hf Hf O O Hf Hf O O O Hf O Hf O O Hf Hf O Hf O Hf O O O O O O O Li O Li Li O Li Th O Li Li Th", "tags": "111111010110011001101100110001111110100000001100101011010100010101000000212212122222111121121111122112211112221212222211212122112222211111212211111111111111111", "positions_angstrom": [[7.93, 6.725, 13.711], [3.845, 5.717, 12.823], [9.991, 8.02, 12.96], [1.498, 0.069, 10.529], [9.927, 4.839, 11.318], [0.371, 4.773, 13.924], [4.453, 9.65, 7.168], [0.194, 0.546, 16.194], [8.537, 1.467, 6.719], [8.445, 7.015, 11.076], [2.812, 5.413, 11.63], [7.376, 3.233, 5.406], [0.946, 4.693, 7.408], [2.863, 6.288, 18.723], [5.754, 0.064, 10.979], [6.876, 3.673, 9.33], [5.668, 2.308, 6.931], [6.601, 10.368, 12.344], [0.625, 5.008, 12.385], [7.638, 4.477, 6.447], [7.524, 4.675, 10.387], [6.959, 2.115, 9.813], [7.037, 1.801, 6.192], [3.736, 7.984, 9.227], [1.016, 9.605, 16.39], [0.048, 10.319, 9.897], [4.227, 7.091, 6.82], [0.634, 2.072, 7.0], [2.06, 8.692, 7.301], [5.806, 3.456, 17.658], [1.705, 5.659, 17.797], [3.568, 5.624, 10.225], [9.603, 10.291, 11.229], [10.213, 2.333, 12.145], [7.43, 8.988, 12.386], [10.15, 5.696, 7.432], [4.477, 7.239, 12.818], [1.544, 3.213, 7.737], [5.978, 0.838, 9.578], [6.539, 0.26, 5.814], [0.088, 8.867, 9.134], [5.784, 6.479, 8.797], [7.687, 3.846, 7.945], [4.573, 2.698, 8.057], [6.702, 6.44, 14.729], [4.642, 6.831, 9.915], [0.469, 8.68, 7.552], [9.09, 5.178, 6.307], [5.252, 7.294, 11.343], [5.279, 3.87, 8.972], [5.914, 0.173, 13.763], [10.352, 9.984, 6.776], [1.931, 4.047, 11.873], [9.372, 1.018, 12.299], [9.738, 0.863, 8.906], [8.474, 7.743, 12.546], [5.798, 6.813, 7.19], [8.852, 5.629, 10.394], [4.536, 1.378, 9.013], [9.944, 0.983, 7.306], [3.575, 8.362, 7.638], [5.444, 7.228, 14.099], [6.461, 5.6, 6.36], [0.009, 9.01, 17.576], [6.073, 9.755, 7.031], [4.396, 6.018, 18.082], [9.519, 5.755, 8.925], [6.605, 8.215, 6.879], [3.15, 3.108, 7.397], [6.627, 10.364, 8.447], [1.504, 2.949, 9.325], [10.481, 7.232, 7.035], [4.687, 1.297, 21.795], [6.049, 8.224, 19.103], [1.185, 8.018, 23.185], [1.182, 9.272, 21.602], [8.045, 10.298, 17.896], [6.434, 5.433, 22.084], [2.313, 9.866, 17.307], [1.187, 6.546, 21.797], [6.433, 4.059, 23.555], [8.181, 9.274, 21.602], [9.934, 5.435, 22.085], [4.687, 2.766, 23.186], [4.711, 0.556, 17.867], [2.924, 1.343, 17.757], [8.862, 8.056, 16.635], [1.061, 1.201, 18.779], [8.184, 6.549, 21.795], [6.567, 4.853, 14.989], [6.286, 2.714, 19.928], [1.188, 4.021, 21.605], [6.952, 7.106, 16.224], [8.39, 2.358, 18.357], [10.329, 5.058, 17.656], [1.411, 9.479, 19.426], [4.711, 3.989, 19.409], [2.936, 1.619, 23.612], [2.934, 4.06, 23.563], [3.225, 2.81, 19.08], [9.795, 0.99, 17.986], [9.93, 1.62, 23.612], [2.936, 6.87, 23.613], [6.482, 5.371, 19.848], [6.713, 1.536, 16.227], [7.734, 0.651, 14.752], [3.1, 5.316, 20.009], [6.434, 9.31, 23.56], [8.185, 1.302, 21.786], [4.685, 6.549, 21.793], [2.947, 10.481, 19.968], [9.932, 0.184, 22.086], [6.373, 6.603, 18.184], [6.433, 6.868, 23.612], [9.934, 6.87, 23.611], [4.691, 9.273, 21.6], [4.682, 4.021, 21.604], [2.934, 0.184, 22.085], [8.368, 7.481, 18.501], [2.63, 2.066, 15.958], [1.184, 1.297, 21.802], [6.406, 1.326, 18.336], [4.686, 8.018, 23.184], [9.828, 10.222, 19.85], [2.935, 9.311, 23.554], [8.185, 2.768, 23.181], [7.336, 3.533, 16.243], [0.014, 3.262, 16.925], [8.185, 4.026, 21.599], [6.439, 1.617, 23.609], [8.184, 8.018, 23.186], [9.933, 4.062, 23.556], [6.437, 0.181, 22.084], [6.518, 0.088, 19.986], [9.771, 0.429, 13.755], [7.956, 3.944, 19.532], [7.869, 9.174, 19.555], [1.105, 8.71, 15.086], [1.185, 2.77, 23.189], [2.007, 0.777, 13.679], [2.936, 5.432, 22.089], [9.93, 9.311, 23.557], [9.807, 4.835, 19.642], [8.056, 4.887, 17.628], [8.68, 2.51, 15.047], [9.884, 6.452, 16.221], [7.731, 1.106, 12.444], [2.431, 7.771, 19.181], [3.657, 1.042, 14.606], [1.48, 6.376, 11.93], [0.232, 6.713, 14.573], [4.667, 9.504, 19.666], [3.389, 8.401, 12.868], [1.569, 2.73, 20.113], [0.633, 2.38, 14.706], [8.275, 9.398, 15.342], [0.366, 3.13, 10.646], [2.497, 1.542, 10.045], [1.359, 9.407, 12.836]]}, "run_times": ["melt and quench of 2 cells with the learned potential PET-MAD, 64 runs (159 atoms): 2,558 to 6,768 s each on 4 vCPUs (AMD EPYC, Intel Xeon).", "r²SCAN relaxation, 128 runs (159 atoms): 116 to 1,027 s each on 16 vCPUs (AMD EPYC, Intel Xeon).", "HSE06 single point, 4 runs (159 atoms): 545 to 753 s each on 16 vCPUs (Intel Xeon)."]}